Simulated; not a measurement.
{"material": "amorphous Hf₀.₆Al₀.₄O₁.₈ on Ge", "family": "amorphous insulators on silicon, germanium and other cubic channels", "design": {"channel": "Ge", "host": "Hf", "guest": "Al", "share": 0.4, "nitrogen": 0}, "what": "one periodic stack of amorphous Hf₀.₆Al₀.₄O₁.₈ and Ge(001), with two interfaces", "formula": "Al18Hf27Ge88O97", "method": "A stack is periodic, with two abrupt interfaces on Ge(001), and has no native oxide, interlayer, hydrogen or fixed charge. The insulator has just enough extra anions to take the electrons of the faces' cut bonds. The insulator was melted and quenched between the faces by the learned potential PET-MAD, with every mass set to 25 u, under restraints that keep the channel whole, its back bonds free of anions, the anions apart and the film unpolarised. Then r²SCAN relaxed it for up to about eight steps at one k-point, with the channel's inner planes held, and lined up the two sides by the potentials at their atoms. The insulator's edges are medians over 6 cells of the glass alone, which PET-MAD quenched and r²SCAN relaxed. They are from PBE0 with 1/ε∞ of exact exchange, in one snapshot of PET-MAD's zero-point and 300 K vibrations. The channel's edges are HSE06's at r²SCAN's lattice, with the valence edge raised as spin–orbit coupling raises r²SCAN's. The code is our DFT code, but for the channel's lattice and spin–orbit shift and the glass's ε∞, which are VASP's.", "check_against_measurements": {"summary": "This method failed its check, against internal photoemission from one group on 12 channels and photoemission from seven groups on silicon. Between channels, a change in the insulator's conduction edge over the channel's valence edge was 0.68 eV off (root mean square), where 0.5 was allowed and predicting no change gives 0.70. A change of insulator was 0.69 eV off for electrons, against 0.64, and 0.87 for holes, against 0.92. Without silica, both were about twice as far off as predicting no change. Against internal photoemission, the conduction edges of insulators other than silica lay 0.5 eV too low on silicon, on average, and 0.5 eV too high on germanium. Barriers for holes were 0.7 eV too high on average, and Al₂O₃'s and HfO₂'s on silicon 0.9 to 2.3 eV too high. Nine of the alloy channels weren't compared, SiGe among them. The channel's gap, which the barrier for electrons subtracts, is unchecked, as are the density, the permittivity and the bonds.", "properties": {}}, "caveats": ["The potential feels no long-range field, and it sets where the ions near the interface end up, and so the interface's dipole. Melting eight pairs again in r²SCAN moved their mean barriers by up to 0.7 eV, and the standard errors leave that out.", "A stack has a gap if r²SCAN gives it over 0.3 eV at its one k-point. The others are averaged in, and the mean is unsound if they are the majority.", "By our own rule, a cell is partly crystallised if its cations' strongest Bragg peak is over half a perfect crystal's. Glassy ones have 0.15 to 0.4 of it, and some lie between.", "The hybrid's gaps of these glasses can miss those of real films by about 2 eV either way. Silica's is 9.9 eV against a measured 8.9 (Afanas'ev and Stesmans, 2000)."], "against_photoemission": "This very pair wasn't compared. In the check's HfO₂ on Ge, the insulator's conduction edge over the channel's valence edge is 0.52 eV above one group's measured value, and the barrier for holes is within 0.1 eV of what follows from that group's gap of the insulator. This design may miss by another amount.", "this_stack": {"electron_barrier_ev": 2.96, "hole_barrier_ev": 3.004, "r2scan_gap_at_one_k_point_ev": 0.821}, "mean_of_all_stacks": {"electron_barrier_ev": 2.823, "hole_barrier_ev": 3.141, "percent_with_a_gap": 100.0}, "partly_crystallised": false, "strongest_bragg_peak_of_the_cations": 0.244, "mean_atom_of_the_channel_faces": {"bonds_to_insulator_anions": 2.125, "bonds_to_insulator_cations": 0.0, "bonds_along_the_face": 0.0, "share_with_under_four_bonds": 0.0}, "largest_force_left_ev_angstrom": 0.106, "quench_ps": 13.8, "structure_from_learned_potential": {"lattice_angstrom": [[11.361, 0.0, 0.0], [0.0, 11.361, 0.0], [0.0, 0.0, 30.159]], "sites_fractional": [["Ge", 0.003, 0.9838, 0.4691], ["Ge", 0.2621, 0.2735, 0.4884], ["Ge", 0.025, 0.5197, 0.464], ["Ge", 0.2354, 0.7291, 0.4673], ["Ge", 0.528, 0.0132, 0.475], ["Ge", 0.7383, 0.2375, 0.4763], ["Ge", 0.4736, 0.4666, 0.4685], ["Ge", 0.7905, 0.7648, 0.4657], ["Ge", 0.1394, 0.3702, 0.4265], ["Ge", 0.3721, 0.1274, 0.434], ["Ge", 0.1318, 0.8715, 0.421], ["Ge", 0.3696, 0.6117, 0.423], ["Ge", 0.6188, 0.359, 0.4239], ["Ge", 0.8758, 0.1224, 0.4279], ["Ge", 0.6324, 0.8746, 0.4256], ["Ge", 0.8822, 0.6215, 0.4173], ["Ge", 0.0015, 0.2495, 0.3805], ["Ge", 0.2556, 0.0052, 0.3796], ["Ge", 0.0035, 0.7526, 0.3741], ["Ge", 0.2496, 0.4943, 0.3749], ["Ge", 0.4929, 0.2402, 0.3778], ["Ge", 0.7523, 0.0024, 0.3776], ["Ge", 0.4996, 0.7469, 0.3799], ["Ge", 0.7437, 0.4938, 0.3778], ["Ge", 0.125, 0.125, 0.3296], ["Ge", 0.375, 0.375, 0.3296], ["Ge", 0.125, 0.625, 0.3296], ["Ge", 0.375, 0.875, 0.3296], ["Ge", 0.625, 0.125, 0.3296], ["Ge", 0.875, 0.375, 0.3296], ["Ge", 0.625, 0.625, 0.3296], ["Ge", 0.875, 0.875, 0.3296], ["Ge", 0.0, 0.0, 0.2825], ["Ge", 0.25, 0.25, 0.2825], ["Ge", 0.0, 0.5, 0.2825], ["Ge", 0.25, 0.75, 0.2825], ["Ge", 0.5, 0.0, 0.2825], ["Ge", 0.75, 0.25, 0.2825], ["Ge", 0.5, 0.5, 0.2825], ["Ge", 0.75, 0.75, 0.2825], ["Ge", 0.125, 0.375, 0.2354], ["Ge", 0.375, 0.125, 0.2354], ["Ge", 0.125, 0.875, 0.2354], ["Ge", 0.375, 0.625, 0.2354], ["Ge", 0.625, 0.375, 0.2354], ["Ge", 0.875, 0.125, 0.2354], ["Ge", 0.625, 0.875, 0.2354], ["Ge", 0.875, 0.625, 0.2354], ["Ge", 0.0, 0.25, 0.1883], ["Ge", 0.25, 0.0, 0.1883], ["Ge", 0.0, 0.75, 0.1883], ["Ge", 0.25, 0.5, 0.1883], ["Ge", 0.5, 0.25, 0.1883], ["Ge", 0.75, 0.0, 0.1883], ["Ge", 0.5, 0.75, 0.1883], ["Ge", 0.75, 0.5, 0.1883], ["Ge", 0.125, 0.125, 0.1413], ["Ge", 0.375, 0.375, 0.1413], ["Ge", 0.125, 0.625, 0.1413], ["Ge", 0.375, 0.875, 0.1413], ["Ge", 0.625, 0.125, 0.1413], ["Ge", 0.875, 0.375, 0.1413], ["Ge", 0.625, 0.625, 0.1413], ["Ge", 0.875, 0.875, 0.1413], ["Ge", 0.0001, 0.9985, 0.0922], ["Ge", 0.2542, 0.2394, 0.0966], ["Ge", 0.9976, 0.5015, 0.0946], ["Ge", 0.243, 0.754, 0.0923], ["Ge", 0.5037, 0.9947, 0.0902], ["Ge", 0.7458, 0.2544, 0.0939], ["Ge", 0.4997, 0.5017, 0.094], ["Ge", 0.7524, 0.7561, 0.0875], ["Ge", 0.1226, 0.3616, 0.0555], ["Ge", 0.3685, 0.1175, 0.0457], ["Ge", 0.1292, 0.887, 0.0417], ["Ge", 0.3717, 0.6237, 0.0476], ["Ge", 0.6301, 0.3863, 0.0455], ["Ge", 0.8714, 0.1319, 0.0482], ["Ge", 0.6347, 0.8962, 0.0341], ["Ge", 0.891, 0.6282, 0.0422], ["Ge", 0.9829, 0.2709, 0.0025], ["Ge", 0.2408, 0.0252, 0.9844], ["Ge", 0.013, 0.7552, 0.9896], ["Ge", 0.2523, 0.4699, 0.0097], ["Ge", 0.4766, 0.272, 0.0063], ["Ge", 0.7516, 0.0739, 0.9825], ["Ge", 0.5177, 0.7285, 0.0001], ["Ge", 0.7626, 0.5029, 0.995], ["Hf", 0.8511, 0.3279, 0.9138], ["O", 0.0254, 0.2419, 0.7783], ["O", 0.1365, 0.4998, 0.9733], ["O", 0.9089, 0.3536, 0.6146], ["O", 0.0042, 0.0033, 0.8017], ["Hf", 0.9763, 0.7435, 0.5468], ["O", 0.0883, 0.0448, 0.9758], ["O", 0.2963, 0.1996, 0.7524], ["Al", 0.6166, 0.8929, 0.7642], ["O", 0.2378, 0.3681, 0.9021], ["Al", 0.136, 0.4792, 0.9169], ["O", 0.1244, 0.976, 0.8857], ["Hf", 0.8469, 0.0595, 0.827], ["O", 0.3005, 0.3657, 0.8082], ["O", 0.7388, 0.048, 0.5981], ["O", 0.2731, 0.104, 0.8275], ["O", 0.5155, 0.0506, 0.6236], ["O", 0.3247, 0.8275, 0.8655], ["O", 0.8475, 0.1014, 0.6709], ["O", 0.6508, 0.2543, 0.616], ["Al", 0.6355, 0.4072, 0.6152], ["Hf", 0.6171, 0.614, 0.914], ["Al", 0.6945, 0.7596, 0.6782], ["Hf", 0.5837, 0.1895, 0.8928], ["O", 0.1824, 0.7513, 0.6418], ["O", 0.3686, 0.7998, 0.5897], ["O", 0.9936, 0.2348, 0.944], ["O", 0.6331, 0.1231, 0.4963], ["O", 0.9195, 0.7003, 0.8612], ["O", 0.6834, 0.4543, 0.6679], ["O", 0.9089, 0.1764, 0.873], ["O", 0.7264, 0.2018, 0.9437], ["O", 0.0596, 0.6012, 0.8081], ["O", 0.6268, 0.2228, 0.7064], ["O", 0.6974, 0.4068, 0.7589], ["Hf", 0.8738, 0.428, 0.557], ["O", 0.6869, 0.7949, 0.8989], ["O", 0.2796, 0.9472, 0.6532], ["Hf", 0.2952, 0.0069, 0.8839], ["O", 0.9925, 0.4621, 0.8938], ["Hf", 0.8869, 0.9541, 0.6278], ["O", 0.9487, 0.4945, 0.739], ["O", 0.1166, 0.8294, 0.562], ["O", 0.355, 0.8196, 0.7283], ["O", 0.616, 0.0196, 0.731], ["O", 0.9488, 0.4163, 0.4966], ["Al", 0.3414, 0.2709, 0.9269], ["O", 0.6341, 0.6277, 0.9839], ["O", 0.3359, 0.2076, 0.6391], ["O", 0.2102, 0.4856, 0.7283], ["O", 0.7156, 0.5014, 0.5765], ["Hf", 0.8828, 0.3321, 0.7668], ["O", 0.8724, 0.8241, 0.5866], ["O", 0.4913, 0.457, 0.6038], ["O", 0.8268, 0.6737, 0.6853], ["O", 0.4219, 0.2679, 0.8729], ["O", 0.4889, 0.5075, 0.901], ["Hf", 0.6665, 0.4447, 0.8246], ["O", 0.7764, 0.1796, 0.7823], ["O", 0.02, 0.0966, 0.604], ["O", 0.9154, 0.8534, 0.4897], ["O", 0.1803, 0.8201, 0.7897], ["Al", 0.2283, 0.8614, 0.6018], ["O", 0.5643, 0.7021, 0.6544], ["O", 0.362, 0.3944, 0.5047], ["O", 0.111, 0.2338, 0.6871], ["O", 0.4518, 0.3895, 0.7153], ["O", 0.3135, 0.5997, 0.8166], ["Hf", 0.8746, 0.4907, 0.6776], ["Al", 0.3571, 0.0585, 0.624], ["Al", 0.3733, 0.2234, 0.8097], ["O", 0.3469, 0.7995, 0.4972], ["O", 0.682, 0.5953, 0.8532], ["Al", 0.4456, 0.8199, 0.5408], ["O", 0.1356, 0.7371, 0.9541], ["O", 0.7643, 0.287, 0.53], ["O", 0.5898, 0.5245, 0.498], ["Al", 0.0849, 0.5624, 0.7531], ["Hf", 0.9661, 0.2198, 0.6531], ["O", 0.4557, 0.2349, 0.5626], ["Hf", 0.1922, 0.5762, 0.6561], ["Hf", 0.9955, 0.058, 0.9183], ["O", 0.7203, 0.9289, 0.8058], ["O", 0.3505, 0.3598, 0.9818], ["O", 0.8752, 0.3782, 0.982], ["O", 0.697, 0.0652, 0.8694], ["O", 0.8592, 0.4394, 0.8225], ["O", 0.4976, 0.4536, 0.8123], ["O", 0.2079, 0.249, 0.545], ["O", 0.492, 0.2249, 0.95], ["Hf", 0.6007, 0.1373, 0.5698], ["Al", 0.949, 0.7569, 0.7086], ["O", 0.0739, 0.0649, 0.5097], ["O", 0.2393, 0.5871, 0.8966], ["Hf", 0.354, 0.4669, 0.8617], ["Al", 0.6093, 0.376, 0.7114], ["Hf", 0.2723, 0.2858, 0.694], ["O", 0.8525, 0.9975, 0.9495], ["O", 0.7738, 0.6867, 0.5158], ["Al", 0.4689, 0.7172, 0.7062], ["O", 0.2875, 0.5534, 0.5911], ["O", 0.2496, 0.404, 0.6446], ["Al", 0.1349, 0.101, 0.5614], ["Al", 0.9526, 0.5517, 0.8463], ["O", 0.5133, 0.9581, 0.53], ["O", 0.1484, 0.0071, 0.727], ["O", 0.0939, 0.6867, 0.7159], ["Hf", 0.3475, 0.7642, 0.7968], ["O", 0.2757, 0.1317, 0.9342], ["O", 0.8738, 0.3193, 0.6996], ["O", 0.7451, 0.4902, 0.9345], ["O", 0.5244, 0.1858, 0.8005], ["Hf", 0.3444, 0.3566, 0.5888], ["O", 0.305, 0.9155, 0.9485], ["O", 0.26, 0.02, 0.578], ["O", 0.904, 0.9212, 0.8698], ["O", 0.9579, 0.5773, 0.5634], ["O", 0.5053, 0.8631, 0.8062], ["O", 0.0241, 0.5299, 0.6522], ["Hf", 0.1945, 0.8572, 0.7015], ["Hf", 0.1418, 0.1109, 0.7768], ["O", 0.4604, 0.7209, 0.943], ["Hf", 0.6059, 0.9167, 0.8601], ["O", 0.6132, 0.7777, 0.7275], ["Al", 0.849, 0.7972, 0.8998], ["Hf", 0.2878, 0.7439, 0.9232], ["O", 0.6936, 0.3203, 0.8717], ["Hf", 0.667, 0.0786, 0.6645], ["O", 0.3655, 0.628, 0.6732], ["O", 0.5406, 0.6997, 0.556], ["Hf", 0.3732, 0.4864, 0.7632], ["Hf", 0.0145, 0.8175, 0.8158], ["Al", 0.6544, 0.6084, 0.5386], ["O", 0.4836, 0.0265, 0.8858], ["O", 0.7368, 0.9022, 0.6634], ["O", 0.9911, 0.8737, 0.6741], ["O", 0.9224, 0.7903, 0.7641], ["O", 0.894, 0.7633, 0.9531], ["O", 0.106, 0.6453, 0.4908], ["Al", 0.629, 0.1564, 0.7602], ["O", 0.4516, 0.6409, 0.7565], ["Hf", 0.434, 0.6365, 0.6109]]}, "structure_after_r2scan": {"lattice_angstrom": [[11.361, 0.0, 0.0], [0.0, 11.361, 0.0], [0.0, 0.0, 30.159]], "sites_fractional": [["Ge", 0.9979, 0.9939, 0.469], ["Ge", 0.2614, 0.2846, 0.4871], ["Ge", 0.0226, 0.5259, 0.4644], ["Ge", 0.2315, 0.7355, 0.4678], ["Ge", 0.5271, 0.0227, 0.4743], ["Ge", 0.734, 0.2479, 0.4759], ["Ge", 0.4731, 0.4766, 0.4684], ["Ge", 0.7884, 0.7734, 0.4658], ["Ge", 0.1364, 0.3775, 0.4265], ["Ge", 0.3712, 0.1335, 0.4345], ["Ge", 0.1287, 0.8794, 0.4224], ["Ge", 0.3664, 0.6194, 0.4232], ["Ge", 0.6162, 0.3679, 0.4237], ["Ge", 0.8721, 0.1309, 0.4281], ["Ge", 0.6301, 0.8818, 0.4259], ["Ge", 0.88, 0.6287, 0.4183], ["Ge", 0.0022, 0.252, 0.3797], ["Ge", 0.2559, 0.0069, 0.379], ["Ge", 0.0052, 0.7553, 0.3743], ["Ge", 0.2515, 0.4965, 0.3747], ["Ge", 0.4946, 0.2432, 0.3775], ["Ge", 0.7532, 0.0052, 0.3772], ["Ge", 0.5002, 0.7495, 0.3792], ["Ge", 0.7456, 0.4977, 0.3773], ["Ge", 0.125, 0.125, 0.3296], ["Ge", 0.375, 0.375, 0.3296], ["Ge", 0.125, 0.625, 0.3296], ["Ge", 0.375, 0.875, 0.3296], ["Ge", 0.625, 0.125, 0.3296], ["Ge", 0.875, 0.375, 0.3296], ["Ge", 0.625, 0.625, 0.3296], ["Ge", 0.875, 0.875, 0.3296], ["Ge", 0.0, 0.0, 0.2825], ["Ge", 0.25, 0.25, 0.2825], ["Ge", 0.0, 0.5, 0.2825], ["Ge", 0.25, 0.75, 0.2825], ["Ge", 0.5, 0.0, 0.2825], ["Ge", 0.75, 0.25, 0.2825], ["Ge", 0.5, 0.5, 0.2825], ["Ge", 0.75, 0.75, 0.2825], ["Ge", 0.125, 0.375, 0.2354], ["Ge", 0.375, 0.125, 0.2354], ["Ge", 0.125, 0.875, 0.2354], ["Ge", 0.375, 0.625, 0.2354], ["Ge", 0.625, 0.375, 0.2354], ["Ge", 0.875, 0.125, 0.2354], ["Ge", 0.625, 0.875, 0.2354], ["Ge", 0.875, 0.625, 0.2354], ["Ge", 0.0, 0.25, 0.1883], ["Ge", 0.25, 0.0, 0.1883], ["Ge", 0.0, 0.75, 0.1883], ["Ge", 0.25, 0.5, 0.1883], ["Ge", 0.5, 0.25, 0.1883], ["Ge", 0.75, 0.0, 0.1883], ["Ge", 0.5, 0.75, 0.1883], ["Ge", 0.75, 0.5, 0.1883], ["Ge", 0.125, 0.125, 0.1413], ["Ge", 0.375, 0.375, 0.1413], ["Ge", 0.125, 0.625, 0.1413], ["Ge", 0.375, 0.875, 0.1413], ["Ge", 0.625, 0.125, 0.1413], ["Ge", 0.875, 0.375, 0.1413], ["Ge", 0.625, 0.625, 0.1413], ["Ge", 0.875, 0.875, 0.1413], ["Ge", 0.9993, 0.0019, 0.0927], ["Ge", 0.2519, 0.2406, 0.0963], ["Ge", 0.9952, 0.5018, 0.0955], ["Ge", 0.2423, 0.7578, 0.0928], ["Ge", 0.5027, 0.9967, 0.0909], ["Ge", 0.7448, 0.2551, 0.0931], ["Ge", 0.4998, 0.5037, 0.0942], ["Ge", 0.7565, 0.7501, 0.0891], ["Ge", 0.1142, 0.3605, 0.0556], ["Ge", 0.3713, 0.1229, 0.0449], ["Ge", 0.1341, 0.8969, 0.0428], ["Ge", 0.3697, 0.6272, 0.0481], ["Ge", 0.6327, 0.3929, 0.0448], ["Ge", 0.8712, 0.1311, 0.0468], ["Ge", 0.6364, 0.8854, 0.0388], ["Ge", 0.8959, 0.6292, 0.0414], ["Ge", 0.9781, 0.2721, 0.9998], ["Ge", 0.2389, 0.0397, 0.9859], ["Ge", 0.0248, 0.7607, 0.993], ["Ge", 0.2443, 0.476, 0.0134], ["Ge", 0.4747, 0.285, 0.0088], ["Ge", 0.7536, 0.0338, 0.9892], ["Ge", 0.5224, 0.7264, 0.0026], ["Ge", 0.7682, 0.5053, 0.994], ["Hf", 0.876, 0.3561, 0.9044], ["O", 0.0248, 0.2572, 0.7806], ["O", 0.1313, 0.5055, 0.9755], ["O", 0.9084, 0.371, 0.6157], ["O", 0.0089, 0.0205, 0.8025], ["Hf", 0.9779, 0.755, 0.546], ["O", 0.0864, 0.0686, 0.9778], ["O", 0.2951, 0.2222, 0.753], ["Al", 0.6176, 0.9085, 0.764], ["O", 0.247, 0.3865, 0.9044], ["Al", 0.1478, 0.499, 0.9192], ["O", 0.1293, 0.9949, 0.8891], ["Hf", 0.8499, 0.0743, 0.8255], ["O", 0.3036, 0.3811, 0.8118], ["O", 0.7397, 0.0645, 0.5976], ["O", 0.2756, 0.1165, 0.8276], ["O", 0.5176, 0.0703, 0.6233], ["O", 0.331, 0.8446, 0.8678], ["O", 0.8461, 0.1189, 0.6707], ["O", 0.6538, 0.2728, 0.617], ["Al", 0.6343, 0.425, 0.6173], ["Hf", 0.6292, 0.6284, 0.914], ["Al", 0.6939, 0.7756, 0.6781], ["Hf", 0.5873, 0.1879, 0.9005], ["O", 0.1765, 0.7711, 0.639], ["O", 0.3709, 0.8162, 0.5898], ["O", 0.0014, 0.2503, 0.9409], ["O", 0.6297, 0.1341, 0.4955], ["O", 0.9242, 0.7171, 0.8624], ["O", 0.6845, 0.471, 0.6702], ["O", 0.9112, 0.1906, 0.8728], ["O", 0.666, 0.132, 0.959], ["O", 0.0612, 0.6162, 0.8074], ["O", 0.6298, 0.241, 0.7069], ["O", 0.7, 0.4197, 0.763], ["Hf", 0.8712, 0.4425, 0.5583], ["O", 0.6968, 0.8073, 0.8999], ["O", 0.2836, 0.9647, 0.6517], ["Hf", 0.3012, 0.0235, 0.8847], ["O", 0.0075, 0.484, 0.8937], ["Hf", 0.8857, 0.9712, 0.6273], ["O", 0.9442, 0.5135, 0.7418], ["O", 0.1209, 0.84, 0.5581], ["O", 0.3533, 0.8366, 0.729], ["O", 0.6174, 0.0359, 0.7312], ["O", 0.9504, 0.4249, 0.4995], ["Al", 0.3453, 0.2853, 0.9279], ["O", 0.6388, 0.6293, 0.9851], ["O", 0.3335, 0.2236, 0.6383], ["O", 0.21, 0.4992, 0.7299], ["O", 0.7136, 0.5165, 0.5782], ["Hf", 0.8849, 0.348, 0.7679], ["O", 0.8792, 0.8391, 0.5867], ["O", 0.4889, 0.4711, 0.6056], ["O", 0.8278, 0.6919, 0.6861], ["O", 0.4255, 0.2677, 0.8744], ["O", 0.5005, 0.5204, 0.902], ["Hf", 0.6633, 0.4447, 0.8292], ["O", 0.7776, 0.1959, 0.7827], ["O", 0.0201, 0.1143, 0.6041], ["O", 0.9117, 0.8627, 0.4898], ["O", 0.183, 0.8346, 0.7951], ["Al", 0.2287, 0.8775, 0.599], ["O", 0.5644, 0.7142, 0.6548], ["O", 0.36, 0.4048, 0.5043], ["O", 0.1102, 0.2464, 0.6884], ["O", 0.4553, 0.4083, 0.717], ["O", 0.32, 0.6165, 0.8194], ["Hf", 0.8746, 0.5085, 0.6793], ["Al", 0.3598, 0.076, 0.6214], ["Al", 0.3765, 0.2385, 0.8116], ["O", 0.3449, 0.8015, 0.4981], ["O", 0.688, 0.5997, 0.8529], ["Al", 0.4453, 0.8307, 0.54], ["O", 0.1574, 0.7408, 0.9628], ["O", 0.7551, 0.2939, 0.5314], ["O", 0.5863, 0.5281, 0.5011], ["Al", 0.0849, 0.5801, 0.7519], ["Hf", 0.9651, 0.2358, 0.6534], ["O", 0.457, 0.2484, 0.5638], ["Hf", 0.1925, 0.5952, 0.6522], ["Hf", 0.9955, 0.0708, 0.9186], ["O", 0.7242, 0.9439, 0.8049], ["O", 0.3411, 0.3666, 0.9876], ["O", 0.8628, 0.3711, 0.9774], ["O", 0.704, 0.0758, 0.8698], ["O", 0.8651, 0.441, 0.8319], ["O", 0.4999, 0.4678, 0.8138], ["O", 0.2063, 0.2607, 0.5437], ["O", 0.4927, 0.2648, 0.951], ["Hf", 0.6103, 0.1603, 0.5685], ["Al", 0.9501, 0.7774, 0.7086], ["O", 0.0643, 0.075, 0.5107], ["O", 0.2504, 0.6048, 0.8998], ["Hf", 0.3617, 0.4852, 0.8633], ["Al", 0.6118, 0.3935, 0.7141], ["Hf", 0.2698, 0.3033, 0.6934], ["O", 0.8588, 0.9877, 0.9493], ["O", 0.7735, 0.6943, 0.5161], ["Al", 0.466, 0.7329, 0.7061], ["O", 0.2855, 0.5743, 0.5908], ["O", 0.2493, 0.421, 0.6441], ["Al", 0.132, 0.1162, 0.5604], ["Al", 0.9572, 0.5705, 0.8463], ["O", 0.5105, 0.9679, 0.5288], ["O", 0.1531, 0.0195, 0.7286], ["O", 0.0951, 0.7066, 0.7161], ["Hf", 0.3492, 0.7808, 0.7976], ["O", 0.2827, 0.1452, 0.9369], ["O", 0.8784, 0.336, 0.7013], ["O", 0.7626, 0.5144, 0.9332], ["O", 0.5255, 0.2055, 0.7989], ["Hf", 0.3454, 0.3684, 0.5882], ["O", 0.3052, 0.9308, 0.9504], ["O", 0.2576, 0.0355, 0.5769], ["O", 0.9105, 0.9366, 0.8697], ["O", 0.9547, 0.5905, 0.5658], ["O", 0.5095, 0.8772, 0.807], ["O", 0.0255, 0.5446, 0.6554], ["Hf", 0.1969, 0.8754, 0.6985], ["Hf", 0.1457, 0.1286, 0.7766], ["O", 0.4705, 0.7357, 0.9453], ["Hf", 0.6144, 0.9279, 0.8602], ["O", 0.6108, 0.7938, 0.7272], ["Al", 0.8592, 0.8164, 0.9028], ["Hf", 0.2995, 0.7613, 0.9259], ["O", 0.7003, 0.324, 0.8808], ["Hf", 0.665, 0.0961, 0.6644], ["O", 0.3604, 0.6501, 0.672], ["O", 0.5414, 0.7126, 0.5557], ["Hf", 0.3713, 0.4998, 0.7644], ["Hf", 0.0155, 0.8337, 0.8158], ["Al", 0.6529, 0.6189, 0.5387], ["O", 0.4902, 0.0316, 0.8882], ["O", 0.7362, 0.9182, 0.663], ["O", 0.9907, 0.8948, 0.6743], ["O", 0.9227, 0.8099, 0.7641], ["O", 0.9146, 0.7627, 0.9527], ["O", 0.1024, 0.6512, 0.4917], ["Al", 0.6305, 0.1725, 0.7599], ["O", 0.4469, 0.655, 0.756], ["Hf", 0.4356, 0.6526, 0.6104]]}, "definitions": "The barrier for holes is the channel's valence edge less the insulator's, and that for electrons is the insulator's conduction edge less the channel's. By our own rule, the glass's valence edge passes over one filled level for every 20 anions, which in oxides usually puts it 0.2 to 0.7 eV under the highest, and with nitrogen can put it further. Its conduction edge passes over up to as many empty levels that are spread over fewer than ten atoms.", "run_times": ["r²SCAN and HSE06 on the channel's crystal in our DFT code (8 atoms): 44 s on 16 vCPUs (Intel Xeon).", "melt, quench and vibrations of the glass with PET-MAD, 6 runs (112 atoms): 1,629 to 2,533 s each on 4 vCPUs (AMD EPYC).", "r²SCAN relaxation of the glass in our DFT code, 6 runs (112 atoms): 223 to 724 s each on 16 vCPUs (AMD EPYC, Intel Xeon).", "levels of the glass in our DFT code, once with HSE06 and twice with dielectric-dependent PBE0, 6 runs (112 atoms): 414 to 774 s each on 16 vCPUs (AMD EPYC, Intel Xeon).", "melt and quench of the insulator on the channel with PET-MAD, 10 runs (230 atoms): 593 to 1,357 s each on 16 vCPUs (AMD EPYC, Intel Xeon).", "r²SCAN relaxation of the stack in our DFT code, 10 runs (230 atoms): 301 to 715 s each on 16 vCPUs (AMD EPYC, Intel Xeon)."]}